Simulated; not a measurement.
{"formula": "Y2IrAu", "space_group": "P4/mmm", "property": "orbital make-up of the electronic states", "method": {"name": "r²SCAN, with Löwdin's projections of the states", "program": "our DFT code", "known_error": "In our tests on 61 crystals, our DFT code and VASP agreed within 0.05 eV on a centre and 1 point on a share nine times in ten, but another choice of orbitals often changes a share by 10 to 60% of itself, and typically moves a centre by 0.1 eV, or by 0.3 for an early metal's d and 0.7 for a metal's p."}, "notes": ["Our DFT code projects the states on free atoms' orbitals, made orthogonal by Löwdin's method, and our own script averages over energy, so counts and shares are approximate.", "A shell's centre is the mean energy of the middle 80% of its filled states, over all its element's atoms, and its marks are the means around their 10% and 90% points. Its count includes its share of the bonds, so a formally empty shell has one too.", "Energies are from the Fermi level, and states are counted down to −12 eV, or −17 for Y 4d. A shell may have gaps between its marks, so its centre is a mean and needn't be a level. Weight in a distant band can pull a mark far out, and the centre too.", "Densities of states are of both spins, and are converged to about 5%, except beside narrow peaks and in dips. Those at the Fermi level are averaged over about 0.1 eV, so beside a steep edge they take in its tail.", "The rest of the states lies in shells that aren't named, such as most elements' outer s, or in no orbital, as between the atoms. Most metals' empty p shells aren't projected on, so their neighbours' counts and shares take in part of that weight.", "The d shell of Y is wide enough to take in part of the neighbours' states, so its weight in the filled states and at the Fermi level can be too high.", "These states are calculated without spin–orbit coupling, which would split Au 5d and Ir 5d."], "caution": "The crystal's structure or ground state is in some doubt; see the notes after the results.", "structure": {"cell": {"a": 3.472, "c": 7.135}, "sites": [["Y", "2g", 0, 0, 0.2347], ["Ir", "1c", 0.5, 0.5, 0], ["Au", "1d", 0.5, 0.5, 0.5]], "relaxed_in": "r²SCAN", "starting_structure": "a calculated one from the Alexandria database"}, "values": {"filled_shells": {"Y 4d": {"electrons_per_atom": 2.1, "centre_eV": -2.83, "lower_mark_eV": -5.4, "upper_mark_eV": -0.4}, "Ir 5d": {"electrons_per_atom": 8.1, "centre_eV": -2.6, "lower_mark_eV": -3.7, "upper_mark_eV": -1.4}, "Au 5d": {"electrons_per_atom": 9.6, "centre_eV": -5.1, "lower_mark_eV": -5.6, "upper_mark_eV": -4.0}}, "states_at_the_fermi_level_per_eV_per_atom": 0.53, "mean_states_per_eV_per_atom_in_ranges_from_the_fermi_level": {"−1.5 to 0 eV": 0.41, "−0.3 to 0 eV": 0.57, "0 to 0.3 eV": 0.58, "0 to 1.5 eV": 0.68}, "shares_at_the_fermi_level_percent": {"Y 4d": 44, "Ir 5d": 27, "Au 5d": 4, "the rest": 25}, "states_at_the_fermi_level_per_eV_per_atom_of_its_element": {"Y 4d": 0.47, "Ir 5d": 0.58, "Au 5d": 0.079}}, "ground_state": {"method": "r²SCAN", "program": "our DFT code", "energy_above_hull_meV_per_atom": 13, "magnetic_order": "none"}, "notes_on_the_results": {"notes": ["Within 1.5 eV of the Fermi level the density of states, per eV and atom and averaged over about 0.1 eV, is highest (0.80) at the upper end of that range. Within 1.5 eV of the Fermi level it is lowest (0.20) at −1.15 eV.", "The remaining notes are on the crystal's structure and ground state.", "Learned potentials relaxed some other structures of this formula and put them higher, and DFT didn't calculate them, so one may still be lower."]}, "run_times": {"this_property": ["Our DFT code, r²SCAN single point with density of states (4 atoms, 500 k-points, 3,249-point k-mesh for the density of states): 31 s on 4 vCPUs (Intel Xeon)."]}}